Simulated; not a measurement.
{"formula": "MgZnSe2", "space_group": "P3m1", "property": "second-order optical susceptibility", "method": {"name": "r²SCAN perturbation theory to third order, for the electrons at low frequency with the ions held, on the structure from r²SCAN+rVV10", "program": "The DFT code, with our own scripts for the figures over directions", "known_error": "In our tests on 17 crystals with gaps over 1.5 eV in r²SCAN, a main entry was typically 15% from the one measured with infrared light and at worst 3 times it, in NaNO₂, and small entries were far rougher."}, "notes": ["The response has local fields but no excitons, and keeps r²SCAN's own gap, which is about 2.3 eV on its k-mesh, though a mesh can miss the band edges.", "d is half of χ⁽²⁾, in Voigt's notation with x along a and z along c. Symmetry, and Kleinman's at low frequency, gives the entries that aren't listed, and all change sign in the inverted crystal.", "A powder's d is Kurtz and Perry's root mean square over orientations, which ignores phase matching. The largest d is a size, without its sign.", "Miller's ratio is the powder's d over the cube of the mean linear susceptibility.", "The remaining notes are on the crystal's structure and ground state.", "The gap in r²SCAN+rVV10 is typically 20 to 30% too narrow, by our tests."], "caution": "The crystal's structure or ground state is in some doubt; see the notes after the results.", "values": {"powder_d_pm_per_V": 7.27, "largest_d_with_pump_and_harmonic_polarised_alike_pm_per_V": 10.6, "light_polarised_for_that_d": "at θ = 72° from z and φ = 30° from x", "d_pm_per_V": {"d22": -8.35, "d33": -7.1, "d31": 4.36}, "refractive_indices_for_light_polarised": {"across c": 2.297, "along c": 2.272}, "miller_ratio_pm_per_V": 0.095}, "structure": {"cell": {"a": 4.086, "c": 6.706}, "sites": [["Mg", "1a", 0, 0, 0], ["Zn", "1b", "1/3", "2/3", 0.4989], ["Se", "1a", 0, 0, 0.6157], ["Se", "1b", "1/3", "2/3", 0.1341]], "relaxed_in": "r²SCAN+rVV10", "starting_structure": "a calculated one from the Open Quantum Materials Database"}, "ground_state": {"method": "r²SCAN+rVV10", "program": "dft", "energy_above_hull_meV_per_atom": 33, "magnetic_order": "none"}, "notes_on_the_results": {"notes": ["The remaining notes are on the crystal's structure and ground state.", "Another structure of this formula, one from Alexandria in space group Pna2_1, lies 9 meV per atom below the crystal."]}, "run_times": {"this_property": ["r²SCAN DFPT Raman tensors and χ⁽²⁾ with their ground state (4 atoms, 144 k-points, 486-point k-mesh for the density and further k-points of its own for the field's response): 1.7 min on 16 vCPUs (AMD EPYC)."]}}